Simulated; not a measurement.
{"series": "Exchange of X in NiX2 with SiH4, giving the hydride and SiH3–X, in the gas", "what_changes": "the ligand X", "about": "These values are gathered from the members' own records, and the series may have further members that aren't given here. A pair of members is compared in the methods that have both. The methods disagree on it if two put it in opposite orders, each by more than any stated margin, and it's otherwise too close to tell if one is within that margin. Signs are counted likewise. A percentage is null where the mean size is within the margin. Agreement between methods doesn't show that they're right.", "quantities": [{"quantity": "the reaction's enthalpy at 298 K, in kJ/mol", "methods_and_checks": ["Single points, in Gaussian bases, on PBE0-D3(BJ) structures, with shared vibrational and spin–orbit terms. CCSD(T) is in a triple-zeta basis, with MP2's correction to quadruple zeta. A member may never have been made. The check that follows covers only the members that are marked as within it. On 30 measured exchange enthalpies (nearly all the mean, per ligand, of replacing all of a centre's halides, methyls or hydrides with HF or water), ωB97M-V is off by a mean of 5 kJ/mol (11%), and passes the marks that were set beforehand."], "members": [{"member": "NiF2 (X = F)", "note": "The DFT code warned of NiF2 in CCSD(T) (reference not lowest), so that method's value is less sure. CCSD(T) is unsure for NiHF, whose T1 diagnostic is 0.049. Its own record has more doubts.", "ωB97M-V": -25.5, "PBE0-D3(BJ)": -18.0, "r²SCAN-D4": -13.3, "ωB97M(2)": -17.3, "CCSD(T)": -18.2}, {"member": "NiCl2 (X = Cl)", "note": "The DFT code warned of NiCl2 in CCSD(T) (reference not lowest), so that method's value is less sure. CCSD(T) is unsure for NiHCl, whose T1 diagnostic is 0.043. Its own record has more doubts.", "ωB97M-V": 59.2, "PBE0-D3(BJ)": 63.8, "r²SCAN-D4": 72.9, "ωB97M(2)": 68.7, "CCSD(T)": 65.6}, {"member": "NiBr2 (X = Br)", "note": "The DFT code warned of NiBr2 in CCSD(T) (reference not lowest), so that method's value is less sure. Its own record has more doubts.", "ωB97M-V": 73.0, "PBE0-D3(BJ)": 77.7, "r²SCAN-D4": 87.5, "ωB97M(2)": 85.9, "CCSD(T)": 80.8}, {"member": "NiI2 (X = I)", "note": "The DFT code warned of NiI2 in CCSD(T) (reference not lowest), so that method's value is less sure. CCSD(T) is unsure for NiHI, whose T1 diagnostic is 0.044. The DFT code warned of NiHI in CCSD(T) (reference not lowest), so that method's value is less sure. Its own record has more doubts.", "ωB97M-V": 86.6, "PBE0-D3(BJ)": 91.6, "r²SCAN-D4": 104.5, "ωB97M(2)": 103.6, "CCSD(T)": 96.5}], "agreement": {"margin": 4.0, "all methods": {"on_each_member's_sign": {"agree": 4, "disagree": 0}, "on_each_pair's_order": {"agree": 6, "disagree": 0}}, "PBE0-D3(BJ) against ωB97M-V": {"on_each_member's_sign": {"agree": 4, "disagree": 0}, "on_each_pair's_order": {"agree": 6, "disagree": 0}, "mean_difference": 5.45, "mean_absolute_difference_as_percent_of_the_mean_size": 8.9, "mean_absolute_difference_in_changes_between_members_as_percent_of_their_mean_size": 2.6}, "r²SCAN-D4 against ωB97M-V": {"on_each_member's_sign": {"agree": 4, "disagree": 0}, "on_each_pair's_order": {"agree": 6, "disagree": 0}, "mean_difference": 14.6, "mean_absolute_difference_as_percent_of_the_mean_size": 23.9, "mean_absolute_difference_in_changes_between_members_as_percent_of_their_mean_size": 5.1}, "ωB97M(2) against ωB97M-V": {"on_each_member's_sign": {"agree": 4, "disagree": 0}, "on_each_pair's_order": {"agree": 6, "disagree": 0}, "mean_difference": 11.9, "mean_absolute_difference_as_percent_of_the_mean_size": 19.5, "mean_absolute_difference_in_changes_between_members_as_percent_of_their_mean_size": 8.5}, "CCSD(T) against ωB97M-V": {"on_each_member's_sign": {"agree": 4, "disagree": 0}, "on_each_pair's_order": {"agree": 6, "disagree": 0}, "mean_difference": 7.85, "mean_absolute_difference_as_percent_of_the_mean_size": 12.9, "mean_absolute_difference_in_changes_between_members_as_percent_of_their_mean_size": 3.1}}}, {"quantity": "the saddle point's enthalpy over the separate reactants at 298 K, in kJ/mol", "methods_and_checks": ["Single points, in Gaussian bases, on PBE0-D3(BJ) structures, with shared vibrational and spin–orbit terms. CCSD(T) is in a triple-zeta basis, with MP2's correction to quadruple zeta. A member may never have been made. The check that follows covers only the members that are marked as within it. A check on 9 measured activation energies (of β-hydride elimination from alkyls of B, Al and Ga, and of the decay of SiH4, Si2H6 and GeH4) missed its marks, as only 5 gave a saddle in PBE0. With ωB97M-V added for such saddles, 9 of the same cases give one, and ωB97M-V is off by a mean of 10 kJ/mol (6.3%), and most on Si2H6, whose saddle lies under its products. Its changes between like molecules are 83% off, and too few are clear for a verdict. Any complex of the two reactants isn't calculated here. Where a Lewis acid meets a base such as NH3 or H2O, the barrier from their complex can be higher by 100 kJ/mol or more."], "members": [{"member": "NiF2 (X = F)", "note": "Oxidative addition followed by reductive elimination, a common path on a centre with d electrons to spare, wasn't searched. The DFT code warned of NiF2 in CCSD(T) (reference not lowest), so that method's value is less sure. The DFT code warned of the saddle in CCSD(T) (reference not lowest), so that method's value is less sure. Its own record has more doubts.", "ωB97M-V": 0.6, "PBE0-D3(BJ)": -1.6, "r²SCAN-D4": -5.3, "ωB97M(2)": 6.2, "CCSD(T)": 6.7}, {"member": "NiCl2 (X = Cl)", "note": "In enthalpy the saddle lies below the separate products, so parting those takes more than this barrier. Oxidative addition followed by reductive elimination, a common path on a centre with d electrons to spare, wasn't searched. The DFT code warned of NiCl2 in CCSD(T) (reference not lowest), so that method's value is less sure. The DFT code warned of the saddle in CCSD(T) (other roots), so that method's value is less sure. Its own record has more doubts.", "ωB97M-V": 56.3, "PBE0-D3(BJ)": 45.5, "r²SCAN-D4": 45.3, "ωB97M(2)": 55.3, "CCSD(T)": 65.2}, {"member": "NiBr2 (X = Br)", "note": "In enthalpy the saddle lies below the separate products, so parting those takes more than this barrier. Oxidative addition followed by reductive elimination, a common path on a centre with d electrons to spare, wasn't searched. The DFT code warned of NiBr2 in CCSD(T) (reference not lowest), so that method's value is less sure. CCSD(T) is unsure for the saddle, whose T1 diagnostic is 0.060. The DFT code warned of the saddle in CCSD(T) (other roots), so that method's value is less sure. Its own record has more doubts.", "ωB97M-V": 61.5, "PBE0-D3(BJ)": 49.6, "r²SCAN-D4": 51.5, "ωB97M(2)": 61.6, "CCSD(T)": 75.4}, {"member": "NiI2 (X = I)", "note": "In enthalpy the saddle lies below the separate products, so parting those takes more than this barrier. Oxidative addition followed by reductive elimination, a common path on a centre with d electrons to spare, wasn't searched. The DFT code warned of NiI2 in CCSD(T) (reference not lowest), so that method's value is less sure. CCSD(T) is unsure for the saddle, whose T1 diagnostic is 0.084. Its own record has more doubts.", "ωB97M-V": 68.8, "PBE0-D3(BJ)": 56.2, "r²SCAN-D4": 61.2, "ωB97M(2)": 70.0, "CCSD(T)": 81.0}], "agreement": {"margin": 4.0, "all methods": {"on_each_member's_sign": {"agree": 3, "disagree": 1}, "on_each_pair's_order": {"agree": 6, "disagree": 0}}, "PBE0-D3(BJ) against ωB97M-V": {"on_each_member's_sign": {"agree": 3, "disagree": 0, "too_close_to_tell": 1}, "on_each_pair's_order": {"agree": 6, "disagree": 0}, "mean_difference": -9.37, "mean_absolute_difference_as_percent_of_the_mean_size": 20.0, "mean_absolute_difference_in_changes_between_members_as_percent_of_their_mean_size": 15.4}, "r²SCAN-D4 against ωB97M-V": {"on_each_member's_sign": {"agree": 3, "disagree": 0, "too_close_to_tell": 1}, "on_each_pair's_order": {"agree": 6, "disagree": 0}, "mean_difference": -8.62, "mean_absolute_difference_as_percent_of_the_mean_size": 18.4, "mean_absolute_difference_in_changes_between_members_as_percent_of_their_mean_size": 8.4}, "ωB97M(2) against ωB97M-V": {"on_each_member's_sign": {"agree": 3, "disagree": 0, "too_close_to_tell": 1}, "on_each_pair's_order": {"agree": 6, "disagree": 0}, "mean_difference": 1.48, "mean_absolute_difference_as_percent_of_the_mean_size": 4.2, "mean_absolute_difference_in_changes_between_members_as_percent_of_their_mean_size": 10.0}, "CCSD(T) against ωB97M-V": {"on_each_member's_sign": {"agree": 3, "disagree": 0, "too_close_to_tell": 1}, "on_each_pair's_order": {"agree": 6, "disagree": 0}, "mean_difference": 10.3, "mean_absolute_difference_as_percent_of_the_mean_size": 22.0, "mean_absolute_difference_in_changes_between_members_as_percent_of_their_mean_size": 12.7}}}]}